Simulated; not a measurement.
{"formula": "Ca2CuAu3Al4", "space_group": "P-4m2", "property": "Bader charges", "method": {"name": "r²SCAN, with Bader's analysis of the density", "program": "our DFT code", "known_error": "In our tests on over 100 crystals, our DFT code's and VASP's mean charges of an element differed by 0.01 e in the median, and by about 0.3 e at most, in perchlorates, where our DFT code's match a calculation with all the electrons."}, "notes": ["Sites are numbered by element in the order of the structure's list, and are given only where an element's atoms differ by 0.05 e or more.", "A Bader charge is not an oxidation state: in a salt it's usually smaller, and in an alloy it also counts how the atoms share the space.", "Our own script averages the atoms' charges, and gives any maximum of the density on a bond between two like atoms of a non-metal or metalloid to those atoms.", "Electrons between the atoms, as in an electride, count as an atom's unless the density has a maximum there.", "The values leave out spin–orbit coupling."], "structure": {"cell": {"a": 4.298, "c": 10.582}, "sites": [["Ca", "2g", 0, 0.5, 0.2454], ["Cu", "1a", 0, 0, 0], ["Au", "1b", 0.5, 0.5, 0], ["Au", "2g", 0, 0.5, 0.6375], ["Al", "1c", 0.5, 0.5, 0.5], ["Al", "1d", 0, 0, 0.5], ["Al", "2g", 0, 0.5, 0.8764]], "relaxed_in": "r²SCAN", "starting_structure": "a calculated one from the Alexandria database"}, "values": {"mean_charges_e": {"Ca": 1.43, "Cu": -0.96, "Au": -2.7, "Al": 1.54}, "charges_of_unlike_sites_e": {"Au1": -2.21, "Au2": -2.94, "Al1": 1.62, "Al2": 1.63, "Al3": 1.47}, "mean_basin_volumes_Å3": {"Ca": 14.1, "Cu": 21.0, "Au": 35.6, "Al": 9.9}}, "ground_state": {"method": "r²SCAN", "program": "our DFT code", "energy_above_hull_meV_per_atom": 33, "magnetic_order": "none"}, "run_times": {"this_property": ["Our DFT code, r²SCAN single point with Bader charges (10 atoms, 432 k-points): 38 s on 4 vCPUs (AMD EPYC)."]}}